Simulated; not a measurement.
{"formula": "Cs2NbSe2S", "space_group": "C2/m", "property": "band gap", "method": {"name": "HSE06, without phonons or spin–orbit coupling, but for the values that name the coupling", "program": "dft", "known_error": "In our tests on 150 semiconductors to which it gave 1 to 4 eV, HSE06 missed the measured gap by 0.3 eV on average, and was up to about 1 eV too narrow in ionic ones."}, "notes": ["HSE06's band edges were sought on its k-mesh, at points where the ground state's bands lie at or near their edges, and where its own levels pointed to a narrower gap. So a place that symmetry doesn't fix is usually taken from those bands, and is only rough.", "Coordinates of k are in the reciprocal axes of the conventional cell."], "values": {"band_gap_eV": 1.83, "gap_type": "indirect", "valence_top_at": "zone-boundary point k = (0.5, 0.5, −0.5)", "conduction_bottom_at": "Γ", "least_direct_gap_eV": 2.07, "least_direct_gap_at": "near k = (0, 0.37, 0.01)", "band_gap_with_spin_orbit_eV": 1.83}, "structure": {"cell": {"a": 14.451, "b": 7.449, "c": 10.415, "beta": 126.61}, "sites": [["Cs", "4i", 0.0809, 0, 0.3485], ["Cs", "4i", 0.2853, 0, 0.1795], ["Nb", "4i", 0.3963, 0, 0.8368], ["Se", "4i", 0.206, 0, 0.7721], ["Se", "4i", 0.3986, 0, 0.6079], ["S", "4g", 0, 0.2477, 0]], "relaxed_in": "r²SCAN+rVV10", "starting_structure": "a calculated one from the Open Quantum Materials Database"}, "ground_state": {"method": "r²SCAN+rVV10", "program": "dft", "energy_above_hull_meV_per_atom": 34, "band_gap_eV": 1.13, "magnetic_order": "none"}, "notes_on_the_results": {"notes": ["Spin–orbit coupling doesn't change the gap in r²SCAN on this structure, and so is taken not to change HSE06's.", "The remaining notes are on the crystal's structure and ground state.", "The crystal's relaxation began in space group P-1 with 12 atoms in the primitive cell, and ended within 0.03 Å of the higher symmetry of space group C2/m."]}, "run_times": {"this_property": ["HSE06 single point with band energies (12 atoms, 40 k-points, bands at 6 k-points): 45 s on 32 vCPUs (Intel Xeon).", "r²SCAN single point (12 atoms, 3×3×3 k-mesh): 18 s on 4 vCPUs (Intel Xeon).", "r²SCAN single point (12 atoms, 100 k-points): 12 s on 16 vCPUs (Intel Xeon).", "r²SCAN single point with band energies, 2 runs (12 atoms, 3×3×3 k-mesh): 7 s (bands at 120 k-points) and 14 s (bands at 66 k-points) on 16 vCPUs.", "r²SCAN single point with band energies (12 atoms, 3×3×3 k-mesh, bands at 15 k-points): 28 s on 4 vCPUs (Intel Xeon).", "r²SCAN+SOC single point with band energies (12 atoms, 3×3×3 k-mesh, with a search for the band edges over many further k-points): 35 s on 16 vCPUs (Intel Xeon).", "Together these used 45 vCPU-minutes.", "Of these, the runs added for a study of the band edges with spin–orbit coupling (methods run: r²SCAN, r²SCAN+SOC) used 21 vCPU-minutes.", "A calculation may also rest on runs that weren't added for it."]}}